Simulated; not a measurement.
{"formula": "Cu5AuZn6", "space_group": "Cmmm", "property": "electric field gradients and quadrupole couplings", "method": {"name": "r²SCAN", "program": "dft", "known_error": "These runs use's own PAW data, which differ from the ground state's."}, "notes": ["The gradients are for atoms at rest. Vzz is the tensor's principal value of largest size. A coupling is the size of eQVzz/h, for the isotope's tabulated quadrupole moment Q (Stone, IAEA, INDC(NDS)-0833, 2021). A site's number counts its element's sites in the structure's order.", "Spin–orbit coupling is left out, which can move the gradients at and beside Au. In our tests it moved some heavy elements' by next to nothing, and Bi's in Bi₂Se₃ by over half."], "values": {"sites": {"Cu1": {"Vzz_1e21_V_per_m2": 2.39, "asymmetry": 0.05, "isotope": "63Cu", "quadrupole_coupling_size_MHz": 12.7, "highest_NQR_line_MHz": 6.36}, "Cu2": {"Vzz_1e21_V_per_m2": 1.41, "asymmetry": 0.01, "isotope": "63Cu", "quadrupole_coupling_size_MHz": 7.53, "highest_NQR_line_MHz": 3.76}, "Cu3": {"Vzz_1e21_V_per_m2": 1.8, "asymmetry": 0.04, "isotope": "63Cu", "quadrupole_coupling_size_MHz": 9.6, "highest_NQR_line_MHz": 4.8}, "Au": {"Vzz_1e21_V_per_m2": 4.85, "asymmetry": 0.47, "Vzz_axis": "along c", "isotope": "197Au", "quadrupole_coupling_size_MHz": 64.2, "highest_NQR_line_MHz": 33.3}, "Zn1": {"Vzz_1e21_V_per_m2": 0.76, "asymmetry": 0.3, "isotope": "67Zn", "quadrupole_coupling_size_MHz": 2.24, "highest_NQR_line_MHz": 0.66}, "Zn2": {"Vzz_1e21_V_per_m2": -0.39, "asymmetry": 0.44, "isotope": "67Zn", "quadrupole_coupling_size_MHz": 1.14, "highest_NQR_line_MHz": 0.331}}}, "structure": {"cell": {"a": 3.884, "b": 11.685, "c": 6.887}, "sites": [["Cu", "2a", 0, 0, 0], ["Cu", "4i", 0, 0.3338, 0], ["Cu", "4j", 0, 0.3284, 0.5], ["Au", "2d", 0, 0, 0.5], ["Zn", "4l", 0, 0.5, 0.2365], ["Zn", "8n", 0, 0.1704, 0.2424]], "relaxed_in": "r²SCAN", "starting_structure": "a calculated one from the Alexandria database"}, "ground_state": {"method": "r²SCAN", "program": "dft", "energy_above_hull_meV_per_atom": 11, "magnetic_order": "none"}, "notes_on_the_results": {"notes": ["By Löwdin's projections in the DFT code, Au's d orbitals hold 9.76 electrons, and dxy + dx²−y² − (dxz + dyz)/2 − dz² is +0.01, with z along the axis of Vzz. These counts move charge from anions to cations, so they compare only between sites with like neighbours, and to about 0.03 electron. A positive imbalance makes Vzz more positive, but uneven p orbitals, which aren't counted, often outweigh it.", "The gradient at Au is less sure than the known error says. Those of linear gold(I) were 11 to 38% too small, and those of square-planar gold(III) up to 1.9 mm/s off, most of all where the measured one is near zero.", "At Cu1, Cu2, Cu3, Zn1 and Zn2, a coarser mesh of k-points may change the gradient by up to a quarter, or by 0.04 × 10²¹ V/m² where it is small.", "The remaining notes are on the crystal's structure and ground state.", "The crystal's relaxation began in space group C2/m with 12 atoms in the primitive cell, and ended within 0.03 Å of the higher symmetry of space group Cmmm."]}, "run_times": {"this_property": ["r²SCAN single point with electric field gradients (12 atoms, 1,152 k-points): 42 s on 4 vCPUs (Intel Xeon).", "r²SCAN single point with electric field gradients on a coarser k-mesh as a check (12 atoms, 540 k-points): 53 s on 4 vCPUs (Intel Xeon).", "r²SCAN single point (12 atoms, 540 k-points): 90 s on 4 vCPUs (Intel Xeon).", "Together these used 12 vCPU-minutes."]}}